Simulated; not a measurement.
{"formula": "MgZrNi10", "space_group": "Pmmm", "property": "magnetocrystalline anisotropy and orbital moments", "method": {"name": "r²SCAN with spin–orbit coupling, in the projected form, by second variation, summed by tetrahedra, without the spins' canting", "program": "dft", "known_error": "On 20 ferromagnetic metals in our tests, given their measured structures and orders, it had the measured easy direction for 16 and the anisotropy constant within a factor of two for 10, but another order can reverse its sign. r²SCAN has no unique form for spins that can tilt. On 60 random magnets with small cells, in the DFT code but with smearing, older PAW data and coarser k-meshes, the spin–orbit part in its multicollinear form, which we trust less, differed from the projected form's by a median of 21%, and had the other sign for 6."}, "notes": ["The anisotropy field is 2K/M, the magnetic hardness is √(K/μ₀M²), and the bound on the energy product is for a coercivity as large as that field.", "The anisotropy is for 0 K, and includes the dipolar energy. We haven't tested the orbital moments against measurements.", "An element's sites are numbered as they come in the structure.", "The remaining notes are on the crystal's structure and ground state.", "r²SCAN can give a metal moments that are too large, or that the real one lacks, and can choose the wrong order."], "structure": {"cell": {"a": 3.923, "b": 4.7, "c": 8.107}, "sites": [["Mg", "1a", 0, 0, 0], ["Zr", "1g", 0, 0.5, 0.5], ["Ni", "1d", 0.5, 0, 0.5], ["Ni", "1f", 0.5, 0.5, 0], ["Ni", "2q", 0, 0, 0.3318], ["Ni", "2r", 0, 0.5, 0.1658], ["Ni", "4v", 0.5, 0.2523, 0.2526]], "relaxed_in": "r²SCAN", "starting_structure": "a calculated one from the Alexandria database"}, "values": {"anisotropy_constant_MJ_per_m3": 0.48, "anisotropy_energy_meV_per_magnetic_atom": 0.045, "easy_axis": "a", "hard_axis": "b", "direction_is_clear_of_the_k_point_error": true, "anisotropy_field_T": 4.0, "magnetic_hardness_parameter": 2.54, "bound_on_the_energy_product_kJ_per_m3": 19, "spin_magnetisation_T": 0.31, "orbital_moments_μB": {"spins along a": {"Zr": -0.005, "Ni1": 0.033, "Ni2": 0.048, "Ni3": 0.018, "Ni4": 0.024, "Ni5": 0.038}, "spins along c": {"Zr": -0.007, "Ni1": 0.035, "Ni2": 0.041, "Ni3": 0.022, "Ni4": 0.034, "Ni5": 0.034}}}, "ground_state": {"method": "r²SCAN", "program": "dft", "energy_above_hull_meV_per_atom": 67, "magnetic_order": "ferromagnetic"}, "notes_on_the_results": {"notes": ["Spin–orbit coupling is added to the collinear state by second variation. In r²SCAN the spin moments within atomic spheres are Zr −0.12, Ni1 0.50, Ni2 0.56, Ni3 0.37, Ni4 0.41, Ni5 0.52 μB.", "The easiest direction is a. Spins along c cost 0.045 meV per magnetic atom more, and along b, the hardest, 0.048. The barrier between the first two is K = 0.48 MJ/m³, to within about 0.06 from the k-points and how they are summed.", "In meV per magnetic atom, the energy along c less that along a is made of +0.0369 from spin–orbit coupling in second variation with smearing, +0.0072 from removing the smearing and +0.0006 from the dipolar fields between the atoms (without a sample's shape). Half the change in each element's spin–orbit energy is Mg +0.0000, Zr +0.0007, Ni +0.0360. That splits what two elements cause together equally between them, and would add up to the first part if second order were exact.", "Orbital moments are means over a site's atoms, projected on orthogonalised (Löwdin) atomic orbitals, in second variation, and positive where parallel to the atom's spin.", "The dipolar part is summed over the spin density of the run without spin–orbit coupling. It leaves out each atom's field on itself, taking an atom to be all the points that lie nearest to it.", "In its projected form, r²SCAN sees the spin density only along the direction that is being tested, so a tilt of the spins away from that direction has no exchange field. Symmetry lets the spins cant when they lie along some of these directions. The projected form leaves out the energy of that canting, which can exceed the whole anisotropy, and reverse its sign.", "The finest k-mesh has 2,048 points. The directions' energies are summed on it by tetrahedra, which have no smearing but converge more slowly with the k-mesh. The density, the spin and orbital moments and the elements' shares have a Gaussian smearing of 0.1 eV. The PAW data and the cutoff, of 528 eV, are the defaults of the DFT code."]}, "run_times": {"this_property": ["r²SCAN single point (12 atoms, 256 k-points, spin-polarised): 64 s on 8 vCPUs (Intel Xeon).", "NumPy and SciPy, dipolar sum over the spin density: 9 s on 8 vCPUs (Intel Xeon).", "r²SCAN single point with force-theorem magnetic anisotropy, continued from the converged state (12 atoms, 256 k-points, 2,048-point k-mesh for the non-self-consistent bands, spin-polarised): 4.8 min on 8 vCPUs (Intel Xeon).", "Together these used 48 vCPU-minutes."]}}